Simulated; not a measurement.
{"formula": "CaLaGa3O7", "space_group": "P2_1", "property": "refractive index and optical absorption", "method": {"name": "r²SCAN by independent particles, moved to HSE06's gap, without excitons, local fields, phonons or spin–orbit coupling", "program": "dft", "known_error": "In our tests on 54 crystals with direct gaps over 1.2 eV, it missed the refractive index measured below the gap by 3% on average, while Abbe numbers were about a quarter too high, and absorption near the edge was often only half the measured."}, "notes": ["r²SCAN misplaces the f levels of La, so the transitions from or to them are unreliable.", "The remaining notes are on the crystal's structure and ground state.", "The gap in r²SCAN is typically 20 to 30% too narrow, by our tests."], "caution": "The crystal's structure or ground state is in some doubt; see the notes after the results.", "structure": {"cell": {"a": 5.274, "b": 7.948, "c": 7.948, "beta": 89.73}, "sites": [["Ca", "2a", 0.0275, 0, 0.4226], ["La", "2a", 0.0006, 0.1817, 0.9047], ["Ga", "2a", 0.463, 0.4862, 0.8848], ["Ga", "2a", 0.4714, 0.1989, 0.598], ["Ga", "2a", 0.495, 0.3421, 0.2401], ["O", "2a", 0.1877, 0.6973, 0.3864], ["O", "2a", 0.1958, 0.9766, 0.1085], ["O", "2a", 0.2769, 0.4154, 0.0751], ["O", "2a", 0.2997, 0.0092, 0.6778], ["O", "2a", 0.2992, 0.6898, 0.866], ["O", "2a", 0.3033, 0.3602, 0.7242], ["O", "2a", 0.309, 0.2285, 0.3968]], "relaxed_in": "r²SCAN", "starting_structure": "a guess, made by putting other elements into another crystal's structure, and relaxing or resizing it with learned potentials"}, "values": {"refractive_index_at_long_wavelengths": 1.81, "electronic_permittivity": 3.27, "refractive_index_at_589_nm": 1.84, "refractive_index_at_589_nm_by_polarisation": {"along b": 1.83, "along c": 1.83, "along a": 1.85}, "birefringence_at_long_wavelengths": 0.028, "birefringence_at_589_nm": 0.028, "abbe_number": 43, "onset_of_direct_absorption_at_1_per_μm_eV": 5.05, "onset_above_band_gap_eV": 0.04, "onset_of_direct_absorption_at_10_per_μm_eV": 5.9, "direct_absorption_at_589_nm_per_μm": 0, "efficiency_of_an_ideal_solar_cell_0.5_μm_thick_by_direct_absorption_percent": 0.0}, "ground_state": {"method": "r²SCAN", "program": "dft", "energy_above_hull_meV_per_atom": 0, "magnetic_order": "none"}, "notes_on_the_results": {"notes": ["Every transition is moved up by 1.06 eV, which makes the least direct gap 5.02 eV, as in HSE06. That is also its band gap.", "The transition across r²SCAN's least direct gap, at Γ, is allowed: its Kane energy 2|p|²/m is 1.82 eV, as a mean over polarisations. Another strong transition lies only 0.03 eV higher, and isn't counted.", "Some polarisation reaches 1 per μm at 5.02 eV, and at 5.38 eV all of them do, a spread of 0.35 eV. The first polarisation lies along b and the last at 7° from a, 90° apart.", "Up to 12 eV, the mean ε₂, smoothed by 0.1 eV, has a peak of 3.8 at 10.0 eV.", "The onsets share the error of HSE06's gap. In our tests on crystals other than halides to which it gave 4 to 6 eV, HSE06 missed 14 measured band gaps by 0.4 eV on average, nearly always too narrow, and 28 edges of absorption by as much, either way.", "The remaining notes are on the crystal's structure and ground state.", "Learned potentials relaxed some other structures of this formula and put them higher, and DFT didn't calculate them, so one may still be lower."]}, "run_times": {"this_property": ["HSE06 single point with band energies (24 atoms, 16 k-points, bands at 4 k-points): 27 s on 16 vCPUs (AMD EPYC).", "r²SCAN single point with independent-particle optics (24 atoms, 54 k-points, 208 bands, k·p interpolation between the k-points): 84 s on 4 vCPUs (AMD EPYC).", "r²SCAN single point with independent-particle optics (24 atoms, 54 k-points, 1 k-point for the optics, 76 empty bands): 47 s on 4 vCPUs (AMD EPYC).", "Together these used 16 vCPU-minutes."]}}